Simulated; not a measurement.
{"formula": "TlTcH2Br8", "space_group": "C2/m", "property": "effective masses", "method": {"name": "r²SCAN+rVV10 without spin–orbit coupling or phonons, as the bare bands' conductivity masses, averaged over each edge's carriers at 300 K", "program": "The DFT code and BoltzTraP2 26.3.1"}, "notes": ["A carrier's mass is the harmonic mean over directions.", "The distance to the next band is the least at one k-point, among the states within 0.1 eV of the edge.", "Spin–orbit coupling on its heavy atoms can change the masses markedly.", "The moments are held in their order, which a real crystal may have lost at 300 K. Another order, even of nearly the same energy, can halve or double a heavy mass.", "The remaining notes are on the crystal's structure and ground state.", "Without a U, the gap in r²SCAN+rVV10 of a compound with moments on an open d shell can be several times too narrow.", "r²SCAN+rVV10 can choose the wrong magnetic order, or give one to a crystal that really has none."], "caution": "Some of these results are doubtful; see the notes after them.", "structure": {"cell": {"a": 10.541, "b": 7.883, "c": 7.901, "beta": 92.98}, "sites": [["Tl", "2a", 0, 0, 0], ["Tc", "2c", 0, 0, 0.5], ["H", "4i", 0.2679, 0, 0.7872], ["Br", "4i", 0.2384, 0, 0.5217], ["Br", "4i", 0.2898, 0, 0.9766], ["Br", "8j", 0.0023, 0.2267, 0.2782]], "relaxed_in": "r²SCAN+rVV10", "starting_structure": "a calculated one from the Alexandria database"}, "values": {"electron_mass_mₑ": 3.0, "electron_masses_by_direction_mₑ": {"along b": 2.4, "at 20° from a": 3.0, "at 20° from the normal to the ab plane": 4.1}, "electron_density_of_states_mass_mₑ": 3.1, "effective_density_of_conduction_states_at_300_K_per_cm3": 1.3e+20, "distance_to_the_next_conduction_band_of_its_spin_eV": 0.49, "hole_mass_mₑ": 1.2, "hole_masses_by_direction_mₑ": {"along c": 0.43, "along b": 6.6, "normal to the bc plane": 22}, "hole_density_of_states_mass_mₑ": 4.7, "effective_density_of_valence_states_at_300_K_per_cm3": 2.6e+20, "distance_to_the_next_valence_band_of_its_spin_eV": 0.13}, "ground_state": {"method": "r²SCAN+rVV10", "program": "dft", "energy_above_hull_meV_per_atom": 25, "magnetic_order": "antiferromagnetic"}, "notes_on_the_results": {"notes": ["The magnetic cell is twice as large as the crystal's primitive cell. That folds the bands, so the next band can be the same one, brought from another wavevector.", "The remaining notes are on the crystal's structure and ground state.", "The crystal's relaxation began in space group P-1 with 12 atoms in the primitive cell, and ended within 0.03 Å of the higher symmetry of space group C2/m."], "on_the_method": {"known_error": "We have no test on magnets or on bands as narrow as its electrons', whose masses depend strongly on the functional, and whose real carriers often hop as small polarons."}}, "run_times": {"this_property": ["r²SCAN+rVV10 single point with band energies, 7 runs (24 atoms, 72 k-points, spin-polarised): from 44 s (bands at 2 k-points) to 2.1 min (bands at 320 k-points) on 16 vCPUs (Intel Xeon), summing to 9.7 min.", "BoltzTraP2, band interpolation and Boltzmann transport (24 atoms, 6 bands, 694 irreducible k-points): 20 s on 4 vCPUs (AMD EPYC).", "Together these used 2.6 vCPU-hours."]}}